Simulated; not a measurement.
{"material": "ZrO2 with Ge on 12.5% of the cation sites, stress-free", "series": ["Fluorite oxides with 4 Ge on cation sites, in a cell of 32 formula units, stress-free: the host changes", "ZrO2 with 4 X on cation sites, in a cell of 32 formula units, stress-free: the element X changes", "ZrO2 with n Ge on cation sites, in a cell of 32 formula units, stress-free: the number n changes", "ZrO2 with 4 Ge on cation sites, in a cell of 32 formula units, stress-free: the dopants' arrangement changes"], "method": "Plane-wave PAW DFT in our DFT code, with static nuclei, in a neutral periodic cell of 32 formula units, Zr28Ge4O64. Structures were searched with the learned potential PET-MAD, which also proposed the steps, and relaxed on r²SCAN+rVV10's forces at the k-point (¼, ¼, ¼). Values in r²SCAN, PBEsol and LDA are each relaxed again in that functional, on its own lattice, and HSE06's are single points on the r²SCAN+rVV10 structures. Energies, gaps and charges are taken on four k-points that include Γ, after a search for lower electronic states, which also tries spin in the main method, and in the others if the gap is narrow. A gap is between the last filled and the first empty level there, a defect's included. The smooth cutoff is centred at 570 eV, or 510 eV in HSE06. The cell's edges are free and its angles held, but for the monoclinic phase's own. The polar phase's long axis is a, its polar and spacer layers alternate along b, and its polar axis is c. Space groups are those of the pure oxides. Each phase was tested for a plateau by relaxing its atoms further, towards 0.001 eV/Å, and then its cell if they moved, and any fall of over 0.5 meV per formula unit was kept. The cations are in one fixed quasi-random arrangement. Coordinations are Hoppe's effective ones, with their weighted bond lengths. The search for the tetragonal phase leans against forms in which Hf and Zr lose their eighth bond, and of two searches for a sevenfold phase, one that keeps it whole is preferred to one that half collapses. Two cells' levels are lined up by the mean electrostatic potential at their O atoms. There is no vibrational, surface or interface energy.", "known_errors": ["The checks against measurements give mean differences, for r²SCAN+rVV10 unless another method is named. Our marks were set beforehand. A value's is in brackets, and changes between compositions or stresses have to be within 50% of their size, with 80% going the right way.", "The polar phase's lattice constants, against measured ones of HfO2 with Ce, Y or Zr and of ZrO2: 0.6% off on 16 values (mark 1%). This met our marks.", "The HSE06 gap, against a film of Hf0.5Zr0.5O2: 6% too high on 1 value (mark 10%). This met our marks.", "The tetragonal phase's energy over the monoclinic's at 0 K, against the heats of that change in hot HfO2 and ZrO2: 28% too high on 2 values (mark 30%); the change is 98% off. This missed our marks.", "Whether the dopants with which one lab found a high remanent polarisation (Y, La, Sr, Ba, Nd, Sm and Er) favour polar over monoclinic HfO2, at 6.25%, more than those with a low one (Al, Ga, In, Mg, Co and Ni): 42 of 42 pairs go the right way. This met our marks. The order within either group wasn't tested.", "Which way HfO2's phases move with more Y, Sr, Ba, Mg or Ce, against experiment: 5 of 6 go the right way. This met our marks. The wrong one is Mg's.", "Other dopants weren't checked, nor the effects of vacancies or strain.", "VASP's r²SCAN+rVV10 differs by 6% on 23 energies (of 36 meV per formula unit on average).", "In undoped crystals, on 33 energies (of 47 meV per formula unit on average), the differences from the RPA are 6% for r²SCAN+rVV10, 33% for r²SCAN, 13% for PBEsol, 35% for LDA and 50% for HSE06.", "A doped cell's stress-free phases are searched twice, the second time harder. So a lower form may remain.", "Another quasi-random arrangement of the dopants changed 84 energies between phases by 24% on average, and 28 meV per formula unit at most."], "doubts": ["Some of these results are doubtful; see the notes after them."], "energy_over_the_monoclinic_phase_meV_per_formula_unit": {"antipolar orthorhombic (Pbca)": {"r²SCAN+rVV10": 62.6, "r²SCAN": 82.6, "PBEsol": 69.2, "LDA": 51.2, "HSE06": 98.1, "methods_agree_on_the_sign": "yes"}, "tetragonal (P4₂/nmc)": {"r²SCAN+rVV10": -15.8, "r²SCAN": 1.3, "PBEsol": 0.0, "LDA": -23.1, "HSE06": 14.5, "methods_agree_on_the_sign": "no"}}, "lowest_of_these": {"r²SCAN+rVV10": "tetragonal", "r²SCAN": "monoclinic or tetragonal (within 2 meV)", "PBEsol": "monoclinic or tetragonal (within 2 meV)", "LDA": "tetragonal", "HSE06": "monoclinic"}, "r²SCAN+rVV10_over_the_polar_phase_in_two_other_quasi_random_arrangements_searched_once_meV_per_formula_unit": ["no polar phase was found", "no polar phase was found"], "phases": {"polar orthorhombic (Pca2₁)": {"search": "PET-MAD relaxed 27 starts, of which 0 kept this phase, and r²SCAN+rVV10 refined 2.", "not_found": "In r²SCAN+rVV10 it relaxed to a structure nearer to the tetragonal phase. It ended 0.27 Å rms from the pure tetragonal phase, with 0 atoms over 0.7 Å from its sites, and 12% of the way to the polar phase. That end lies at -15.8 meV per formula unit from the monoclinic phase."}, "monoclinic (P2₁/c)": {"search": "PET-MAD relaxed 67 starts, of which 67 kept this phase, and r²SCAN+rVV10 refined 4.", "r²SCAN+rVV10": {"a_b_c_A": [5.354, 5.102, 5.107], "angles_deg": [90.0, 90.0, 96.8], "volume_per_cation_site_A3": 34.63, "by_element": {"Ge": {"coordination": 4.7, "bond_A": 1.847, "bader_charge_e": 2.52}, "Zr": {"coordination": 6.4, "bond_A": 2.127, "bader_charge_e": 2.69}, "O": {"coordination": 2.9, "bond_A": 2.075, "bader_charge_e": -1.33}}}, "r²SCAN": {"a_b_c_A": [5.373, 5.116, 5.123], "angles_deg": [90.0, 90.0, 97.1]}, "PBEsol": {"a_b_c_A": [5.343, 5.097, 5.126], "angles_deg": [90.0, 90.0, 98.1]}, "LDA": {"a_b_c_A": [5.288, 5.059, 5.078], "angles_deg": [90.0, 90.0, 97.5]}, "gap_eV": {"r²SCAN+rVV10": 4.03, "r²SCAN": 4.01, "PBEsol": 3.28, "LDA": 3.34, "HSE06": 5.17}}, "antipolar orthorhombic (Pbca)": {"search": "PET-MAD relaxed 51 starts, of which 51 kept this phase, and r²SCAN+rVV10 refined 3.", "r²SCAN+rVV10": {"a_b_c_A": [5.212, 5.02, 5.072], "volume_per_cation_site_A3": 33.18, "by_element": {"Ge": {"coordination": 5.2, "bond_A": 1.895, "bader_charge_e": 2.5}, "Zr": {"coordination": 6.7, "bond_A": 2.142, "bader_charge_e": 2.69}, "O": {"coordination": 3.2, "bond_A": 2.098, "bader_charge_e": -1.33}}}, "r²SCAN": {"a_b_c_A": [5.224, 5.035, 5.089]}, "PBEsol": {"a_b_c_A": [5.204, 5.011, 5.062]}, "LDA": {"a_b_c_A": [5.165, 4.973, 5.019]}, "gap_eV": {"r²SCAN+rVV10": 3.89, "r²SCAN": 3.9, "PBEsol": 3.31, "LDA": 3.33, "HSE06": 5.01}}, "tetragonal (P4₂/nmc)": {"search": "PET-MAD relaxed 75 starts, of which 75 kept this phase, and r²SCAN+rVV10 refined 10.", "r²SCAN+rVV10": {"a_b_c_A": [5.238, 5.036, 5.056], "volume_per_cation_site_A3": 33.35, "by_element": {"Ge": {"coordination": 4.8, "bond_A": 1.85, "bader_charge_e": 2.52}, "Zr": {"coordination": 6.4, "bond_A": 2.135, "bader_charge_e": 2.69}, "O": {"coordination": 2.9, "bond_A": 2.078, "bader_charge_e": -1.34}}, "rms_shift_from_the_pure_phase_A": 0.27, "share_of_Hf_and_Zr_with_eight_bonds_of_those_that_vacancies_allow": 0.68}, "r²SCAN": {"a_b_c_A": [5.264, 5.048, 5.065]}, "PBEsol": {"a_b_c_A": [5.218, 5.03, 5.049]}, "LDA": {"a_b_c_A": [5.155, 4.992, 5.015]}, "gap_eV": {"r²SCAN+rVV10": 4.19, "r²SCAN": 4.23, "PBEsol": 3.57, "LDA": 3.54, "HSE06": 5.33}}, "non-polar orthorhombic (Pbcn)": {"search": "PET-MAD relaxed 27 starts, of which 0 kept this phase, and r²SCAN+rVV10 refined 2.", "not_found": "In r²SCAN+rVV10 it relaxed to a structure nearer to the tetragonal phase. It ended 0.27 Å rms from the pure tetragonal phase, with 0 atoms over 0.7 Å from its sites, and 12% of the way to the polar phase. That end lies at -15.8 meV per formula unit from the monoclinic phase."}}, "r²SCAN+rVV10_structure_of_the_polar_start's_end": {"cell_A": [[10.477, 0.0, 0.0], [0.0, 10.073, 0.0], [0.0, 0.0, 10.113]], "fractional_positions": {"Ge": "0.0126 0.9997 0.0206; 0.2475 0.5102 0.2717; 0.5281 0.5010 0.5302; 0.4729 0.7401 0.7646", "Zr": "0.0098 0.0151 0.5087; 0.9872 0.2363 0.2476; 0.9971 0.2468 0.7669; 0.0019 0.4914 0.0219; 0.9976 0.4989 0.5098; 0.9889 0.7561 0.2704; 0.0105 0.7551 0.7739; 0.2582 0.0179 0.2712; 0.2490 0.0031 0.7656; 0.2592 0.2610 0.0372; 0.2543 0.2697 0.5191; 0.2393 0.4949 0.7734; 0.2528 0.7473 0.0181; 0.2375 0.7561 0.5084; 0.4953 0.9977 0.0267; 0.5048 0.9765 0.5418; 0.5052 0.2605 0.2881; 0.4886 0.2505 0.7737; 0.5130 0.5172 0.0062; 0.4914 0.7398 0.2780; 0.7319 0.9890 0.2829; 0.7537 0.9984 0.7866; 0.7310 0.2465 0.0183; 0.7443 0.2325 0.5262; 0.7516 0.4941 0.2641; 0.7618 0.5038 0.7646; 0.7589 0.7541 0.0211; 0.7649 0.7501 0.5354", "O": "0.1455 0.1156 0.1373; 0.1038 0.1517 0.3917; 0.1509 0.1332 0.6433; 0.0808 0.0950 0.8875; 0.0996 0.3612 0.1380; 0.1717 0.4170 0.3984; 0.0971 0.3796 0.6380; 0.1484 0.3554 0.8911; 0.1575 0.6143 0.1617; 0.0801 0.6563 0.4176; 0.1609 0.6350 0.6556; 0.1060 0.6167 0.9063; 0.0818 0.8645 0.1148; 0.1431 0.8920 0.3762; 0.1006 0.8806 0.6293; 0.1688 0.8526 0.8701; 0.4011 0.1435 0.1470; 0.3500 0.1472 0.3913; 0.4002 0.1093 0.6508; 0.3370 0.1216 0.9015; 0.3422 0.3928 0.1843; 0.4261 0.3828 0.4405; 0.3382 0.3537 0.6793; 0.3995 0.3726 0.9225; 0.4097 0.6483 0.1161; 0.3264 0.6374 0.3622; 0.4243 0.6119 0.6257; 0.3553 0.6293 0.8702; 0.3352 0.8928 0.1349; 0.3920 0.8783 0.4003; 0.3521 0.8541 0.6535; 0.4202 0.8643 0.8920; 0.6499 0.1289 0.1590; 0.5944 0.1086 0.4079; 0.6471 0.1047 0.6526; 0.5861 0.1376 0.9074; 0.5933 0.3791 0.1390; 0.6720 0.3482 0.3781; 0.5913 0.3609 0.6334; 0.6503 0.3891 0.8893; 0.6543 0.6246 0.1314; 0.5780 0.5862 0.3758; 0.6704 0.5888 0.6053; 0.5978 0.6443 0.8625; 0.5813 0.8845 0.1721; 0.6416 0.8558 0.4162; 0.5950 0.8433 0.6734; 0.6665 0.9062 0.9366; 0.9024 0.1003 0.1159; 0.8504 0.1288 0.3785; 0.8981 0.1215 0.6323; 0.8336 0.1590 0.8695; 0.8486 0.3629 0.1309; 0.9177 0.3864 0.3680; 0.8478 0.3712 0.6307; 0.9084 0.3970 0.8739; 0.9048 0.6156 0.1435; 0.8384 0.6298 0.3881; 0.9101 0.6244 0.6451; 0.8541 0.6428 0.8866; 0.8313 0.8530 0.1771; 0.8945 0.8786 0.4147; 0.8517 0.8646 0.6754; 0.9147 0.8928 0.9166"}}, "notes_on_the_results": {"doubts": ["The cell that is listed as the monoclinic phase is strongly distorted, and lies 37% of the way to the tetragonal phase.", "The cell that is listed as tetragonal is so only on average. It has distorted with the cell's own period, and only 68% of the Hf and Zr that could have eight bonds keep them. An undistorted tetragonal phase would lie higher."]}, "run_times": ["one phase's search with PET-MAD, and its r²SCAN+rVV10 relaxations in our DFT code, 15 runs (96 atoms): 183 to 583 s each on 4 vCPUs (AMD EPYC).", "one phase's search with PET-MAD, and its r²SCAN+rVV10 relaxations in our DFT code, 5 runs (96 atoms): 208 to 517 s each on 8 vCPUs (AMD EPYC).", "tighter r²SCAN+rVV10 relaxations of the phases in our DFT code, 9 runs (96 atoms): 44 to 237 s each on 8 vCPUs (AMD EPYC, Intel Xeon).", "r²SCAN+rVV10 single points in our DFT code, with a search for lower electronic states and Bader charges (96 atoms): 533 s on 8 vCPUs (AMD EPYC).", "the phases, bands and saddle relaxed again in r²SCAN, in our DFT code, with steps from PET-MAD (96 atoms): 179 s on 4 vCPUs (AMD EPYC).", "tighter r²SCAN relaxations of the phases in our DFT code (96 atoms): 201 s on 8 vCPUs (Intel Xeon).", "r²SCAN single points in our DFT code, with a search for lower electronic states (96 atoms): 138 s on 8 vCPUs (AMD EPYC).", "the phases, bands and saddle relaxed again in PBEsol, in our DFT code, with steps from PET-MAD (96 atoms): 182 s on 4 vCPUs (AMD EPYC).", "tighter PBEsol relaxations of the phases in our DFT code (96 atoms): 131 s on 8 vCPUs (Intel Xeon).", "PBEsol single points in our DFT code, with a search for lower electronic states (96 atoms): 41 s on 8 vCPUs (AMD EPYC).", "the phases, bands and saddle relaxed again in LDA, in our DFT code, with steps from PET-MAD (96 atoms): 195 s on 4 vCPUs (AMD EPYC).", "tighter LDA relaxations of the phases in our DFT code (96 atoms): 140 s on 8 vCPUs (Intel Xeon).", "LDA single points in our DFT code, with a search for lower electronic states (96 atoms): 38 s on 8 vCPUs (AMD EPYC).", "HSE06 single points in our DFT code, with a search for lower electronic states (96 atoms): 28 s on one H200."]}